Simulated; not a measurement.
{"formula": "Ag2MgF4", "space_group": "I4/mmm", "property": "relaxed structure and formation energy", "method": {"name": "r²SCAN", "program": "dft", "known_error": "On oxides and halides in our tests, it missed measured formation enthalpies by 0.07 eV per atom and volumes by 1% on average. Its competing phases and elements may have used any of our builds. Put on one zero, their energies agreed within 0.13 meV per atom in nine of ten, but about one magnetic run in fifty ended in another state."}, "notes": ["A learned potential took the relaxation's first steps, and DFT finished it. No distortion of lower symmetry was looked for, except any that an order of spins or orbitals brings, so the crystal may be unstable against one.", "The hull is built from a list of measured and predicted phases of these elements, in the same method. Most of those were relaxed by a learned potential and then loosely by DFT, which in a few left the potential's cell as it was.", "In our tests the cohesive energies of 22 transition metals missed by 0.4 eV per atom on average, and a compound carries its elements' errors in proportion.", "A label such as F1 counts that element's sites, in the structure's order.", "The formation energy is relative to fcc Ag, hcp Mg and F₂ molecules.", "Our list of phases has no other structure of this formula, so none was compared.", "r²SCAN puts Cu's and Ag's filled d levels too high, so such a compound's gap is typically 1 to 2 eV too narrow, and can close."], "values": {"formation_energy_eV_per_atom": -2.276, "energy_above_hull_meV_per_atom": 37, "cohesive_energy_eV_per_atom": 3.84, "band_gap_eV": 1.92, "gap_is_direct": false, "least_direct_gap_eV": 2.22, "density_g_per_cm3": 5.7, "volume_Å3_per_atom": 13.15, "magnetic_order": "none", "dimensions_of_bonding": 3, "is_polar": false, "nearest_neighbours_Å": {"Mg–F": 1.94, "Ag–F": 2.29}, "neighbours": {"Ag": "9 F (1 at 2.29, 4 at 2.69 and 4 at 2.74 Å)", "Mg": "6 F (4 at 1.94 and 2 at 1.98 Å) [MgF₆ octahedron]", "F1": "2 Mg at 1.94 Å (180° apart) and 4 Ag at 2.69 Å", "F2": "1 Mg at 1.98 Å and 5 Ag (1 at 2.29 and 4 at 2.74 Å)"}, "shortest_distances_of_other_pairs_Å": {"Ag–Mg": 3.31, "Ag–Ag": 3.65, "Mg–Mg": 3.87}, "lowest_mixture_of_other_formulas": [{"formula": "AgMgF3", "space_group": "R-3c", "share_of_atoms": 0.714, "formation_energy_eV_per_atom": -2.775, "structure_is_from": "the Materials Project"}, {"formula": "AgF", "space_group": "P6_3/mmc", "share_of_atoms": 0.286, "formation_energy_eV_per_atom": -1.159, "structure_is_from": "our own calculations"}], "energy_above_that_mixture_meV_per_atom": 37}, "structure": {"cell": {"a": 3.872, "c": 12.28}, "sites": [["Ag", "4e", 0, 0, 0.3482], ["Mg", "2a", 0, 0, 0], ["F", "4c", 0, 0.5, 0], ["F", "4e", 0, 0, 0.1616]], "relaxed_in": "r²SCAN", "before_relaxation": {"source": "a calculated one from the Alexandria database", "space_group": "I4/mmm", "cell": {"a": 3.951, "c": 12.511}, "sites": [["Ag", "4e", 0, 0, 0.3471], ["Mg", "2a", 0, 0, 0], ["F", "4c", 0, 0.5, 0], ["F", "4e", 0, 0, 0.1614]]}}, "notes_on_the_results": {"notes": ["Through its 9 F, Ag shares faces with 5 Ag and 4 Mg, edges with 4 Ag, and corners with 8 Ag and 1 Mg. Through its 6 F, Mg shares faces with 8 Ag, and corners with 2 Ag and 4 Mg (Mg–F–Mg 180°).", "The strongest bonds, judged by their lengths, form layers, but the longer bonds between those, of which the shortest is Ag–F at 2.69 Å, add up to enough for the network to count as three-dimensional.", "The AgF in the mixture lies 20 meV per atom below a measured form, which is in space group Fm-3m (COD 9008598).", "The relaxed crystal is itself among the listed phases, one from Alexandria.", "No moments survive from a start with parallel spins.", "The band gap is indirect, from a point near k = (0.52, 0, 0) to Γ. The least direct gap lies at Γ. Here k is in the reciprocal axes of the conventional cell."]}, "run_times": {"relaxation_and_ground_state": ["The learned potential PET-MAD, first guess at the structure, which DFT may not use (7 atoms): 10 s on 4 vCPUs (Intel Xeon).", "r²SCAN single point (7 atoms, 100 k-points, spin-polarised): 6 s on 4 vCPUs (AMD EPYC).", "r²SCAN relaxation, 2 runs (7 atoms): 8 s (400 k-points, 2 steps) and 9 s (100 k-points, 8 steps) on 4 vCPUs (AMD EPYC).", "r²SCAN single point with band energies, 2 runs (7 atoms, 100 k-points): 5 s (bands at 10 k-points) and 9 s (bands at 66 k-points) on 4 vCPUs (AMD EPYC).", "Together these used 3.1 vCPU-minutes."]}}